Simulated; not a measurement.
{"series": "Ions by the loss of X from B(NH2)X2, in the gas", "what_changes": "the ligand X", "about": "These values are gathered from the members' own records, and the series may have further members that aren't given here. A pair of members is compared in the methods that have both. The methods disagree on it if two put it in opposite orders, each by more than any stated margin, and it's otherwise too close to tell if one is within that margin. Signs are counted likewise. A percentage is null where the mean size is within the margin. Agreement between methods doesn't show that they're right.", "quantities": [{"quantity": "the threshold at 0 K of dissociative attachment, with the electron on what is lost, in eV"}, {"quantity": "the threshold at 0 K of dissociative ionisation, in eV", "methods_and_checks": ["A threshold is the least energy that an electron has to bring for the parts at rest, with no barrier or resonance calculated, and a negative one means that the step gives out energy. Single points in PySCF, in a triple-zeta basis with diffuse functions (quadruple zeta for CCSD(T)), on ωB97X-D3(BJ) structures, with a shared spin–orbit shift and, unless the value is vertical, zero-point energy. A member may never have been made. Each ion has the lowest form that any start reached. Other isomers weren't searched for, and may lie lower. The check that follows covers only the members that are marked as within it. On 16 measured thresholds of dissociative ionisation (of halomethanes, three hydrides and three carbonyls), ωB97M-V is off by a mean of 0.25 eV (2.1%), which passes the limit of 3% that was set beforehand, as do its trends."], "members": [{"member": "e⁻ + BH2(NH2) → BH(NH2)⁺ + H + 2 e⁻ (X = H)", "ωB97M-V": 11.34, "PBE0-D3(BJ)": 11.38, "r²SCAN-D4": 11.4, "B2GP-PLYP-D3(BJ)": 11.33, "CCSD(T)": 11.44}, {"member": "e⁻ + BMe2(NH2) → BMe(NH2)⁺ + CH3 + 2 e⁻ (X = Me)", "ωB97M-V": 10.43, "PBE0-D3(BJ)": 10.46, "r²SCAN-D4": 10.28, "B2GP-PLYP-D3(BJ)": 10.39, "CCSD(T)": 10.54}, {"member": "e⁻ + BF2(NH2) → BF(NH2)⁺ + F + 2 e⁻ (X = F)", "ωB97M-V": 14.39, "PBE0-D3(BJ)": 14.39, "r²SCAN-D4": 14.46, "B2GP-PLYP-D3(BJ)": 14.42, "CCSD(T)": 14.51}, {"member": "e⁻ + BCl2(NH2) → BCl(NH2)⁺ + Cl + 2 e⁻ (X = Cl)", "ωB97M-V": 11.95, "PBE0-D3(BJ)": 12.03, "r²SCAN-D4": 12.01, "B2GP-PLYP-D3(BJ)": 11.9, "CCSD(T)": 12.01}, {"member": "e⁻ + B(NH2)(NHtBu)2 → B(NH2)(NHtBu)⁺ + NHtBu + 2 e⁻ (X = NHtBu, tert-butylamido)", "ωB97M-V": 10.15, "PBE0-D3(BJ)": 10.08, "r²SCAN-D4": 9.95, "B2GP-PLYP-D3(BJ)": 10.12}], "agreement": {"margin": 0.05, "all methods": {"on_each_member's_sign": {"agree": 5, "disagree": 0}, "on_each_pair's_order": {"agree": 10, "disagree": 0}}, "PBE0-D3(BJ) against ωB97M-V": {"on_each_member's_sign": {"agree": 5, "disagree": 0}, "on_each_pair's_order": {"agree": 10, "disagree": 0}, "mean_difference": 0.016, "mean_absolute_difference_as_percent_of_the_mean_size": 0.4, "mean_absolute_difference_in_changes_between_members_as_percent_of_their_mean_size": 3.4}, "r²SCAN-D4 against ωB97M-V": {"on_each_member's_sign": {"agree": 5, "disagree": 0}, "on_each_pair's_order": {"agree": 10, "disagree": 0}, "mean_difference": -0.032, "mean_absolute_difference_as_percent_of_the_mean_size": 0.9, "mean_absolute_difference_in_changes_between_members_as_percent_of_their_mean_size": 7.5}, "B2GP-PLYP-D3(BJ) against ωB97M-V": {"on_each_member's_sign": {"agree": 5, "disagree": 0}, "on_each_pair's_order": {"agree": 10, "disagree": 0}, "mean_difference": -0.02, "mean_absolute_difference_as_percent_of_the_mean_size": 0.3, "mean_absolute_difference_in_changes_between_members_as_percent_of_their_mean_size": 1.9}, "CCSD(T) against ωB97M-V": {"on_each_member's_sign": {"agree": 4, "disagree": 0}, "on_each_pair's_order": {"agree": 6, "disagree": 0}, "mean_difference": 0.0975, "mean_absolute_difference_as_percent_of_the_mean_size": 0.8, "mean_absolute_difference_in_changes_between_members_as_percent_of_their_mean_size": 1.5}}}, {"quantity": "the threshold at 0 K of dissociative attachment, with the electron on what remains, in eV"}]}